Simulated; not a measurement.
{"formula": "CaFe6Ge6", "space_group": "Immm", "property": "plasma frequency and Fermi velocity", "method": {"name": "r²SCAN", "program": "The DFT code and BoltzTraP2 26.3.1", "known_error": "In our tests on 28 metals, its plasma frequencies missed the measured ones by 13% in the median and were mostly too high, most of all in the magnets Fe and FeSn, at 1.7 and 2.6 times the measured."}, "notes": ["BoltzTraP2 interpolated the bands from 684 irreducible k-points. The sums over the Fermi surface are at 300 K, without spin–orbit coupling. The plasma frequency is Drude's, unscreened. All electrons are taken to have one mean free path λ, which isn't calculated. Correlations that make electrons heavier are left out.", "These are the figures of the magnetic order that is given, and can change much with that order.", "The remaining notes are on the crystal's structure and ground state.", "r²SCAN puts the magnetic metals Cr, Fe and Co too low in energy beside many of their compounds, so one that has been made can seem unstable, most of all where that element is among its competing phases.", "r²SCAN can give a metal moments that are too large, or that the real one lacks, and can choose the wrong order."], "values": {"plasma_frequency_eV": 1.76, "rms_fermi_velocity_1e5_m_per_s": 2.78, "resistivity_times_mean_free_path_1e-16_ohm_m2": 45.9, "lowest_plasma_frequency_eV": 1.62, "highest_plasma_frequency_eV": 1.88, "resistivity_times_mean_free_path_along_best_axis_1e-16_ohm_m2": 43.3, "resistivity_times_mean_free_path_along_worst_axis_1e-16_ohm_m2": 48.8}, "structure": {"cell": {"a": 5.121, "b": 8.17, "c": 8.846}, "sites": [["Ca", "2a", 0, 0, 0], ["Fe", "4h", 0, 0.2473, 0.5], ["Fe", "8k", 0.25, 0.25, 0.25], ["Ge", "4g", 0, 0.3468, 0], ["Ge", "4i", 0, 0, 0.3345], ["Ge", "4j", 0.5, 0, 0.1663]], "relaxed_in": "r²SCAN", "starting_structure": "a calculated one from the Alexandria database"}, "ground_state": {"method": "r²SCAN", "program": "dft", "energy_above_hull_meV_per_atom": 25, "magnetic_order": "antiferromagnetic"}, "notes_on_the_results": {"notes": ["The plasma frequency is 1.88 eV along a, 1.78 along c and 1.62 along b, with a root mean square of 1.76. On their own k-mesh, these sums have 0.22 states per eV and atom at the Fermi level.", "The resistivity times λ is 43.3 × 10⁻¹⁶ Ω m² along a, 45.7 along c and 48.8 along b, with a harmonic mean of 45.9."]}, "run_times": {"this_property": ["r²SCAN single point with band energies, 9 runs (26 atoms, 250 k-points, spin-polarised): from 58 s (bands at 112 k-points) to 6.4 min (bands at 320 k-points) on 16 vCPUs, summing to 27 min.", "BoltzTraP2, band interpolation and Boltzmann transport, 4 runs (26 atoms): from 5 s (20 bands, 52 irreducible k-points) to 9 s (24 bands, 684 irreducible k-points) on 4 vCPUs (AMD EPYC), summing to 24 s.", "Together these used 7.2 vCPU-hours."]}}